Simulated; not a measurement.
{"material": "amorphous HfTiO₄ on 4H-SiC", "family": "amorphous insulators on GaN and silicon carbide", "design": {"channel": "4H-SiC", "host": "Hf", "guest": "Ti", "share": 0.5, "nitrogen": 0}, "what": "one cell of amorphous HfTiO₄", "formula": "Hf17Ti17O68", "method": "Quenched from the melt with the learned potential PET-MAD, which also gave the vibrations, and relaxed with its cell in r²SCAN (our DFT code). The gap with vibrations is from one snapshot, so its difference from the gap at rest is noisy. A gap is at Γ. It passes over one filled level for every 20 anions, and up to as many empty ones that are spread over fewer than ten atoms. The optical permittivity is from r²SCAN in VASP.", "check_against_measurements": {"summary": "Barriers for holes were compared with 18 photoemission values from three groups, mostly of simple oxides on GaN. A change of insulator within one group's values was 0.63 eV off, against 1.03 eV for predicting no change, but among the metal oxides alone it was hardly better than predicting no change. Barriers for electrons failed the same check (1.6 eV off, no better than no change), and oxynitrides, the interface's own dipole and the other properties are unchecked.", "properties": {"barrier for holes": {"bar": "missed, with an error in a change of 0.63 eV, where 0.5 was allowed and predicting no change gives 1.03", "least_change_taken_as_resolved": "0.65 eV"}}, "failed": {"barrier for electrons": "an error in a change of 1.63 eV, against a bar of 0.50 and 1.60 for predicting no change"}}, "known_limit": "Against 12 measured cases on GaN and SiC, ten of this method's conduction edges were within about 0.8 eV, as often high as low. MgO's was about 3 eV too low, and that of an oxide of Al and Ti 1.5 eV too high. So a change in the barrier for electrons between insulators was no better than predicting none.", "caveats": ["By our own rule, a cell is partly crystallised if its cations' strongest Bragg peak is over half a perfect crystal's. Glassy ones have 0.15 to 0.4 of it, and some lie between.", "The hybrid's gaps of these glasses can miss those of real films by about 2 eV either way. Silica's is 9.9 eV against a measured 8.9 (Afanas'ev and Stesmans, 2000), and MgO's barriers on GaN are 2.3 eV for holes and 0.1 for electrons, against a measured 1.2 and 2.8 (Supardan and colleagues, 2019)."], "quench_ps": 14.1, "partly_crystallised": false, "density_g_cm3": 6.199, "optical_permittivity_zz": 4.474, "gap_ev": {"r2scan": 3.304, "hse06": 4.496, "dielectric_dependent_pbe0": 5.011, "dielectric_dependent_pbe0_with_vibrations": 5.129}, "cations": {"Hf": {"anions_around": 6.294, "median_bond_angstrom": 2.103}, "Ti": {"anions_around": 5.353, "median_bond_angstrom": 1.939}}, "largest_force_left_ev_angstrom": 0.051, "structure_from_learned_potential": {"lattice_angstrom": [[10.954, 0.0, 0.0], [0.0, 10.954, 0.0], [0.0, 0.0, 10.954]], "sites_fractional": [["O", 0.5485, 0.8436, 0.7533], ["Hf", 0.7645, 0.0182, 0.0408], ["Hf", 0.1164, 0.2697, 0.9278], ["Hf", 0.7436, 0.5791, 0.0301], ["O", 0.5417, 0.3095, 0.8041], ["O", 0.8943, 0.2298, 0.6568], ["O", 0.1498, 0.9281, 0.0573], ["Hf", 0.2403, 0.7898, 0.987], ["Hf", 0.5956, 0.0492, 0.5826], ["Ti", 0.4628, 0.7738, 0.6227], ["O", 0.9245, 0.6191, 0.4935], ["O", 0.2628, 0.3041, 0.8097], ["Hf", 0.868, 0.0803, 0.7548], ["Ti", 0.1583, 0.584, 0.1693], ["O", 0.6871, 0.4284, 0.9288], ["O", 0.6379, 0.6494, 0.882], ["O", 0.3268, 0.2887, 0.5281], ["O", 0.8575, 0.6888, 0.9196], ["Ti", 0.4782, 0.2689, 0.4183], ["O", 0.9422, 0.0308, 0.0875], ["Ti", 0.3786, 0.1764, 0.1081], ["Hf", 0.7298, 0.8013, 0.8226], ["O", 0.1182, 0.8545, 0.8404], ["O", 0.7564, 0.1496, 0.9029], ["O", 0.42, 0.5321, 0.2618], ["O", 0.933, 0.9632, 0.6366], ["O", 0.4694, 0.331, 0.0788], ["O", 0.5462, 0.2269, 0.573], ["O", 0.1399, 0.0767, 0.2735], ["Hf", 0.9152, 0.8195, 0.5287], ["O", 0.7194, 0.4722, 0.6639], ["O", 0.2007, 0.6139, 0.331], ["Ti", 0.9077, 0.2072, 0.4966], ["O", 0.2677, 0.8476, 0.337], ["O", 0.2127, 0.5655, 0.6543], ["O", 0.0803, 0.6802, 0.0514], ["O", 0.7483, 0.7165, 0.1596], ["Hf", 0.1982, 0.2319, 0.3881], ["O", 0.7867, 0.7459, 0.6588], ["O", 0.2354, 0.4573, 0.0985], ["O", 0.7587, 0.113, 0.4846], ["O", 0.0409, 0.1146, 0.8585], ["Ti", 0.5914, 0.4747, 0.281], ["O", 0.572, 0.5462, 0.1156], ["O", 0.3583, 0.2479, 0.2866], ["O", 0.7491, 0.7952, 0.4328], ["Hf", 0.7038, 0.1337, 0.3005], ["O", 0.0633, 0.1408, 0.4873], ["O", 0.4998, 0.9031, 0.5153], ["Hf", 0.3213, 0.4926, 0.5187], ["O", 0.0015, 0.5287, 0.2476], ["O", 0.4044, 0.4516, 0.6853], ["Ti", 0.153, 0.7363, 0.7047], ["O", 0.4064, 0.5183, 0.9103], ["O", 0.4074, 0.0332, 0.1787], ["O", 0.5447, 0.0914, 0.389], ["O", 0.9074, 0.3725, 0.4443], ["O", 0.6878, 0.1698, 0.1187], ["O", 0.7077, 0.0013, 0.7141], ["Hf", 0.6211, 0.2632, 0.9657], ["O", 0.5035, 0.7972, 0.2864], ["O", 0.563, 0.6367, 0.635], ["O", 0.6663, 0.5834, 0.3713], ["O", 0.3065, 0.684, 0.127], ["O", 0.3189, 0.7845, 0.6921], ["Ti", 0.4974, 0.9725, 0.8699], ["Ti", 0.2626, 0.4926, 0.804], ["Ti", 0.0381, 0.9639, 0.9448], ["Ti", 0.3574, 0.6879, 0.3114], ["O", 0.482, 0.1254, 0.9654], ["O", 0.9718, 0.9046, 0.3805], ["Hf", 0.5819, 0.4988, 0.7788], ["Ti", 0.0128, 0.6072, 0.9045], ["O", 0.7089, 0.9593, 0.2238], ["Hf", 0.4062, 0.2488, 0.7018], ["O", 0.2932, 0.0609, 0.4478], ["Hf", 0.7305, 0.6056, 0.5484], ["O", 0.4891, 0.4328, 0.4414], ["O", 0.3859, 0.6646, 0.4771], ["Hf", 0.4147, 0.9613, 0.3438], ["O", 0.9807, 0.2698, 0.0569], ["O", 0.6386, 0.9136, 0.9563], ["Ti", 0.4098, 0.493, 0.079], ["O", 0.209, 0.6451, 0.8673], ["O", 0.1092, 0.8135, 0.5585], ["O", 0.0748, 0.3008, 0.2613], ["O", 0.2268, 0.19, 0.0463], ["O", 0.4564, 0.0701, 0.7228], ["O", 0.8698, 0.9302, 0.892], ["Ti", 0.0167, 0.1515, 0.1947], ["O", 0.766, 0.4359, 0.182], ["O", 0.9205, 0.4979, 0.0209], ["O", 0.1571, 0.4165, 0.4586], ["Ti", 0.9237, 0.4033, 0.1574], ["Ti", 0.0103, 0.4954, 0.4165], ["Hf", 0.1384, 0.9512, 0.4227], ["O", 0.8839, 0.1722, 0.2951], ["O", 0.38, 0.8905, 0.9349], ["O", 0.6173, 0.3026, 0.3156], ["O", 0.0957, 0.4473, 0.8681], ["O", 0.0097, 0.6568, 0.7449], ["Ti", 0.6799, 0.7956, 0.2813]]}, "structure_after_r2scan": {"lattice_angstrom": [[11.044, 0.234, 0.06], [0.234, 10.991, 0.104], [0.06, 0.104, 10.899]], "sites_fractional": [["O", 0.5469, 0.845, 0.7521], ["Hf", 0.7633, 0.0111, 0.0394], ["Hf", 0.1153, 0.2678, 0.9167], ["Hf", 0.7464, 0.5707, 0.0265], ["O", 0.544, 0.3102, 0.8014], ["O", 0.8846, 0.2252, 0.6549], ["O", 0.1486, 0.9328, 0.0563], ["Hf", 0.241, 0.7939, 0.9858], ["Hf", 0.5928, 0.0469, 0.5828], ["Ti", 0.4618, 0.7739, 0.6228], ["O", 0.9246, 0.6138, 0.4993], ["O", 0.262, 0.3056, 0.8013], ["Hf", 0.8642, 0.0736, 0.7513], ["Ti", 0.1653, 0.5952, 0.1843], ["O", 0.694, 0.4208, 0.9263], ["O", 0.6397, 0.6452, 0.8791], ["O", 0.3242, 0.2939, 0.5234], ["O", 0.8543, 0.6884, 0.9217], ["Ti", 0.4719, 0.2704, 0.4113], ["O", 0.9377, 0.0348, 0.086], ["Ti", 0.3793, 0.1737, 0.1008], ["Hf", 0.7289, 0.798, 0.8215], ["O", 0.1208, 0.8594, 0.8397], ["O", 0.7544, 0.1433, 0.8994], ["O", 0.4327, 0.551, 0.2516], ["O", 0.93, 0.9595, 0.6291], ["O", 0.4704, 0.3236, 0.0793], ["O", 0.5442, 0.2269, 0.5657], ["O", 0.1378, 0.0778, 0.2727], ["Hf", 0.9165, 0.8137, 0.526], ["O", 0.7232, 0.4682, 0.6636], ["O", 0.2203, 0.6008, 0.3484], ["Ti", 0.8979, 0.2034, 0.4944], ["O", 0.2698, 0.8512, 0.3487], ["O", 0.2101, 0.5678, 0.654], ["O", 0.0817, 0.6837, 0.0531], ["O", 0.7394, 0.7081, 0.1557], ["Hf", 0.1933, 0.2327, 0.3898], ["O", 0.7858, 0.7458, 0.6561], ["O", 0.2472, 0.4726, 0.115], ["O", 0.7531, 0.1099, 0.4842], ["O", 0.0368, 0.1152, 0.8532], ["Ti", 0.595, 0.475, 0.2846], ["O", 0.5815, 0.5273, 0.1114], ["O", 0.3508, 0.2471, 0.2851], ["O", 0.754, 0.7905, 0.4271], ["Hf", 0.7022, 0.1295, 0.2991], ["O", 0.0573, 0.1405, 0.4869], ["O", 0.4979, 0.906, 0.5168], ["Hf", 0.3089, 0.4999, 0.5089], ["O", 0.0102, 0.5329, 0.2533], ["O", 0.4055, 0.4557, 0.6805], ["Ti", 0.1543, 0.7386, 0.7073], ["O", 0.4096, 0.5127, 0.9114], ["O", 0.4034, 0.0318, 0.1778], ["O", 0.541, 0.0917, 0.3848], ["O", 0.8903, 0.3696, 0.4438], ["O", 0.6856, 0.1646, 0.1169], ["O", 0.7061, 0.9977, 0.7146], ["Hf", 0.6234, 0.2605, 0.9618], ["O", 0.5052, 0.8031, 0.2907], ["O", 0.567, 0.6376, 0.6372], ["O", 0.6674, 0.58, 0.3762], ["O", 0.2936, 0.7079, 0.1436], ["O", 0.3194, 0.7848, 0.6942], ["Ti", 0.4966, 0.9715, 0.8683], ["Ti", 0.2664, 0.4943, 0.8038], ["Ti", 0.036, 0.9671, 0.9441], ["Ti", 0.3665, 0.6985, 0.3158], ["O", 0.4834, 0.1245, 0.9635], ["O", 0.9751, 0.9014, 0.3779], ["Hf", 0.5845, 0.4977, 0.7766], ["Ti", 0.0162, 0.6115, 0.914], ["O", 0.7121, 0.955, 0.2227], ["Hf", 0.4101, 0.2575, 0.6971], ["O", 0.2858, 0.0643, 0.4513], ["Hf", 0.7332, 0.6044, 0.5496], ["O", 0.478, 0.4344, 0.43], ["O", 0.3918, 0.6661, 0.4817], ["Hf", 0.4101, 0.9677, 0.3481], ["O", 0.988, 0.2711, 0.0558], ["O", 0.6391, 0.9123, 0.9542], ["Ti", 0.4192, 0.4858, 0.0797], ["O", 0.2161, 0.6469, 0.8692], ["O", 0.1083, 0.8107, 0.5584], ["O", 0.0634, 0.3012, 0.2649], ["O", 0.2299, 0.1962, 0.036], ["O", 0.4573, 0.0754, 0.7223], ["O", 0.8724, 0.9269, 0.8922], ["Ti", 0.0114, 0.1484, 0.1935], ["O", 0.7802, 0.4345, 0.1882], ["O", 0.9274, 0.5009, 0.0219], ["O", 0.1438, 0.4113, 0.4656], ["Ti", 0.937, 0.4059, 0.1614], ["Ti", 0.9985, 0.4842, 0.4201], ["Hf", 0.1324, 0.955, 0.4288], ["O", 0.8804, 0.166, 0.2968], ["O", 0.3791, 0.8924, 0.935], ["O", 0.6156, 0.3012, 0.3124], ["O", 0.1049, 0.4523, 0.8761], ["O", 0.0134, 0.6672, 0.7526], ["Ti", 0.6801, 0.7936, 0.2786]]}, "run_times": ["r²SCAN and HSE06 on the channel's crystal in our DFT code (8 atoms): 8 s on 16 vCPUs (Intel Xeon).", "melt, quench and vibrations of the glass with PET-MAD, 6 runs (102 atoms): 2,140 to 2,190 s each on 4 vCPUs (AMD EPYC).", "r²SCAN relaxation of the glass in our DFT code, 6 runs (102 atoms): 198 to 529 s each on 16 vCPUs (AMD EPYC, Intel Xeon).", "levels of the glass in our DFT code, once with HSE06 and twice with dielectric-dependent PBE0, 6 runs (102 atoms): 435 to 1,007 s each on 16 vCPUs (AMD EPYC, Intel Xeon).", "melt and quench of the insulator on the channel with PET-MAD, 10 runs (276 atoms): 799 to 1,924 s each on 16 vCPUs (AMD EPYC, Intel Xeon).", "r²SCAN relaxation of the stack in our DFT code, 10 runs (372 atoms): 193 to 363 s each on 16 vCPUs (AMD EPYC, Intel Xeon)."]}